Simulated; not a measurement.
{"formula": "U3O8", "space_group": "Cmmm", "property": "magnetic ordering temperature, exchange couplings and magnons", "method": {"name": "r²SCAN+U (U = 1 eV on uranium) fit to collinear orders' energies, with a classical Monte Carlo", "program": "The DFT code and UppASD 6.0.2", "known_error": "Our tests had too few crystals with such spins to give its error."}, "notes": ["The couplings are from the energies of collinear orders, with the relaxed crystal held. 17 runs were made, in cells of up to 44 atoms. The k-meshes have 18 to 36 points.", "The Curie–Weiss temperature is much rougher than an ordering temperature, and can have the wrong sign where couplings compete.", "With the same couplings, quantum spins S would have mean-field and Curie–Weiss temperatures (S + 1)/S times as large as these classical ones.", "With a U the couplings and magnons may still be too strong. Classical spins order too low, which can hide that in the temperature.", "An element's sites are numbered as they come in the structure.", "The remaining notes are on the crystal's structure and ground state.", "A real form can lie above another if it is made at high pressure or temperature. DFT can also misrank two forms, as r²SCAN puts rutile above anatase, and hcp Co above bcc.", "The ground state's moments on uranium are the spins alone, without the orbital moments that spin–orbit coupling brings. The real moments on uranium, and their order, may be quite different, or they may vanish.", "In our tests on UO₂, CeO₂ and CeF₃, the gap in r²SCAN+U was about 1 to 3 eV too narrow (against the measured gaps in Chen and Kaltsoyannis, J. Phys. Chem. C 126, 11426, 2022; Lukens et al., Chemical Science, 2023; and Itoh et al., Journal of Luminescence, 2009).", "With spin–orbit coupling a gap in r²SCAN+U is usually too narrow, so it needn't be nearer the real one than the gap without.", "r²SCAN+U can choose the wrong magnetic order, or give one to a crystal that really has none."], "structure": {"cell": {"a": 7.111, "b": 11.467, "c": 4.144}, "sites": [["U", "2a", 0, 0, 0], ["U", "4i", 0, 0.319, 0], ["O", "2b", 0.5, 0, 0], ["O", "2d", 0, 0, 0.5], ["O", "4j", 0, 0.3144, 0.5], ["O", "8p", 0.1814, 0.143, 0]], "relaxed_in": "r²SCAN+U (U = 1 eV on uranium)", "starting_structure": "a calculated one from the Materials Project"}, "values": {"neel_temperature_K": null}, "ground_state": {"method": "r²SCAN+U", "program": "dft", "energy_above_hull_meV_per_atom": 6, "magnetic_order": "antiferromagnetic"}, "notes_on_the_results": {"notes": ["Because of the f moments of U, none of the figures below is given as a value.", "They are fitted to E = −Σ J e·e over pairs of unit vectors, so a positive J favours parallel spins. There are 8 couplings, out to 7.3 Å, which take in those of longer bonds. Of the couplings, 4 are too small to tell from none, and taken as none. The fit misses the energies by 0.05 meV per spin, where those energies span 12 meV per spin. The spins are U2 1.0 μB, by the orders' net moments. Spin–orbit coupling is left out, and the functional describes the f moments of U badly, so what follows may be far from the truth.", "The chief couplings in meV, each with the first atom's number of such neighbours and how their spins lie: U2–U2 −0.65 (2 at 3.89 Å, opposed), −4.43 (2 at 4.15 Å, opposed), −2.20 (1 at 4.15 Å, opposed), +0.15 (1 at 7.32 Å, opposed).", "All of one atom's couplings add up to: U2 +12.2 meV. In such a sum each counts as positive where it favours this order. In the model, parallel spins lie 12 meV per spin above this order, with the structure held.", "In the model this order is stable against every small turn, so no spiral, canting or other order lies lower.", "In a classical Monte Carlo (UppASD) it orders at 23 K, against 47 K in mean field. The Curie–Weiss temperature is −47 K for these classical spins.", "Magnons, by UppASD's linear spin-wave theory without anisotropy: their band is 24 meV wide, and long waves travel at 13 km/s in the fastest direction and 3.9 in the slowest.", "The remaining notes are on the crystal's structure and ground state.", "The crystal's relaxation began in space group Cmcm with 22 atoms in the primitive cell, and ended within 0.03 Å of the higher symmetry of space group Cmmm.", "The crystal lies 6 meV per atom above another structure of this formula, a measured one (COD 2107047) in space group Cmcm."]}, "run_times": {"this_property": ["r²SCAN+U single point, 4 runs (22 atoms, 36 k-points, spin-polarised): 49 s to 2.0 min each on 4 vCPUs (AMD EPYC), summing to 5.0 min.", "r²SCAN+U single point, 13 runs (44 atoms, spin-polarised): from 44 s to 71 s (both of those: 18 k-points) on 16 vCPUs (AMD EPYC), summing to 12 min.", "UppASD, classical Heisenberg Monte Carlo temperature scan with the model's ground state and spin waves (4 spins and 12 couplings per cell, supercells of some thousands of spins): 18 s on 16 vCPUs (AMD EPYC).", "Together these used 3.5 vCPU-hours."]}}